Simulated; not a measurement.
{"material": "amorphous SiO₂/largely crystalline HfO₂ with an oxide layer of 75% Ba and 25% Mg", "family": "dipole layers between amorphous silica and largely crystalline hafnia", "design": {"dopant": "Ba", "codopant": "Mg", "share": 25}, "added_cations_1e14_per_cm2": {"Ba": 5.44, "Mg": 1.81}, "method": "Learned potentials made this structure. NEP89 quenched the two films, and PET-MAD relaxed them, and then, with every mass set to 25 u, melted the middle of the stack at 5000 K, held it at 3200 K for 4.5 ps, cooled it to 1400 K in 9 ps and then to 100 K, and relaxed it. r²SCAN at 500 eV (PAW, Γ point, dipole correction) then relaxed it for up to 12 steps, towards 0.12 eV/Å. Atoms tagged 0 stayed where the potentials put them, and those tagged 2 moved as one body. The undoped stacks' and crystalline oxides' values were calculated beforehand in the DFT code, with the same PAW files. A threshold shift is the vacuum step of a blank, which is the same stack with a layer of HfO₂, less this stack's.", "check_against_measurements": "This method missed its check: for six elements, differences between mean shifts were 0.32 V off, where 0.25 was allowed and predicting no change gives 0.44. That supports a large change's direction, and not its size. The other quantities are unchecked. No measured shift was compared for Ba.", "limits": "There is no silicon channel, gate metal or fixed charge, and the layer was put at the interface by hand. The potentials have no explicit long-range electrostatics. PET-MAD's energies favour large dipoles more than r²SCAN's do, so it probably exaggerates differences between layers. The slab's free faces can set its gap. The melt's height is fixed by an assumed volume for each oxide, which the added thickness mostly repeats.", "note": "This is one small glass. Its step scatters from glass to glass by 0.6 to 1.2 V, depending on the layer, so only the mean of many is a prediction. A state's shares are as the DFT code divides it among the atoms, and another division would give other shares.", "zero_of_the_shifts": "The blank only adds HfO₂ to HfO₂, which should shift nothing, yet its vacuum step lies 0.26 ± 0.05 V from that of the stack with no layer, for an unknown cause. So the zero of these shifts is unsure by about that much, and those from the blank were mostly more negative than the measured ones.", "threshold_shift_of_all_cells_V": {"mean": -1.314, "standard_error": 0.082, "cells": 126, "mean_from_the_stack_with_no_layer": -1.048}, "r2SCAN": {"vacuum_step_hafnia_less_silica_eV": 0.457, "slab_gap_eV": 3.284, "highest_filled_state_shares": {"Si": 0.0, "O": 0.96, "Hf": 0.04, "Ba": 0.0, "Mg": 0.0}, "lowest_empty_state_shares": {"Si": 0.36, "O": 0.56, "Hf": 0.0, "Ba": 0.08, "Mg": 0.0}, "threshold_shift_V": -2.073, "largest_force_left_eV_per_angstrom": 0.112, "dopants": {"Ba": {"effective_coordination_number": 6.08, "oxygen_bond_angstrom": 2.757, "share_of_its_oxygens_on_Si": 0.79, "share_of_its_oxygens_on_Hf": 0.46}, "Mg": {"effective_coordination_number": 4.05, "oxygen_bond_angstrom": 1.99, "share_of_its_oxygens_on_Si": 0.25, "share_of_its_oxygens_on_Hf": 0.62}}, "Si_O_Si_bridges": 39, "oxygens_on_one_Si": 18, "O_O_bonds": 0}, "structure_from_the_learned_potentials": {"cell_angstrom": [10.5, 10.5, 29.0], "elements": "Si O Si O O O O O O Si O O O O Si Si O Si O Si O O O O Si O Si Si O O Si O O Si Si Si O O O Si O Si O O O Si Si Si Si O O O O O O O O O O O Si Si O O Si O O Si O O O O Hf O O O O O O O O O O O Hf Hf Hf O Hf O O O O O Hf Hf O O Hf O Hf O O O Hf O O O O Hf Hf O O Hf O O O O Hf Hf O O Hf Hf O O Hf O O Hf O O O Hf Hf O O O Hf O Hf O Hf O O Ba O Ba O O Ba O Mg O O O Ba Ba Mg Ba", "tags": "1110101011001010111000011000011000001001101011011110011011100010000111001111212221121112122211122121222212112221222121112112111221111221122122221111111111111111", "positions_angstrom": [[5.436, 3.621, 15.758], [10.498, 1.035, 10.344], [3.281, 4.374, 13.74], [9.895, 1.526, 6.047], [6.488, 2.399, 15.535], [2.95, 8.216, 5.325], [4.648, 3.756, 14.336], [3.954, 6.67, 8.75], [9.507, 3.15, 11.525], [8.052, 3.942, 11.75], [7.539, 0.433, 5.278], [5.524, 9.154, 5.25], [8.411, 5.258, 12.564], [8.316, 4.594, 7.69], [9.972, 1.599, 11.837], [4.426, 3.384, 8.573], [7.682, 3.316, 18.04], [7.154, 4.973, 8.822], [1.966, 2.614, 10.225], [0.412, 2.685, 6.59], [1.203, 8.597, 7.236], [1.874, 0.763, 8.214], [1.94, 2.366, 6.174], [7.046, 6.622, 9.18], [6.835, 7.992, 10.148], [10.326, 4.081, 6.025], [7.068, 9.426, 5.72], [8.041, 10.284, 8.32], [0.317, 2.795, 8.219], [5.301, 8.612, 9.884], [9.937, 6.893, 16.33], [9.375, 7.399, 7.27], [2.1, 6.208, 6.819], [9.219, 7.242, 5.653], [4.06, 9.236, 5.98], [2.875, 1.327, 7.024], [3.266, 5.97, 13.685], [3.12, 4.274, 8.244], [8.546, 5.795, 5.328], [3.273, 2.514, 11.185], [1.912, 3.88, 14.506], [1.636, 7.568, 6.046], [7.658, 9.501, 9.727], [5.764, 4.244, 8.22], [7.493, 4.212, 10.212], [3.809, 3.281, 18.423], [8.265, 1.59, 6.156], [4.051, 8.246, 8.948], [1.432, 7.669, 10.236], [4.513, 2.964, 10.138], [8.726, 0.711, 12.375], [0.289, 7.352, 5.12], [3.415, 0.221, 5.981], [1.348, 7.679, 11.81], [3.648, 1.078, 11.72], [9.588, 9.929, 7.984], [6.9, 7.791, 11.702], [6.191, 4.988, 16.144], [0.569, 1.624, 13.039], [7.849, 1.303, 7.734], [10.303, 8.498, 8.034], [2.657, 5.803, 8.294], [1.623, 6.167, 9.522], [7.112, 9.356, 7.352], [8.732, 4.411, 6.147], [4.313, 8.902, 7.531], [8.168, 8.371, 5.119], [1.009, 1.742, 9.262], [0.454, 6.656, 15.079], [0.034, 8.162, 9.583], [4.19, 2.051, 7.67], [7.878, 3.098, 5.654], [2.468, 9.55, 19.78], [5.904, 0.258, 13.437], [9.038, 2.553, 14.827], [4.277, 3.244, 16.823], [0.808, 4.237, 23.88], [9.525, 0.481, 17.912], [4.31, 4.238, 23.88], [0.809, 9.486, 23.881], [9.561, 1.828, 21.871], [2.398, 2.517, 18.397], [2.424, 10.205, 17.942], [7.81, 9.485, 23.88], [7.411, 1.371, 13.924], [7.522, 9.352, 16.881], [6.604, 7.744, 19.916], [4.311, 9.486, 23.88], [2.255, 6.267, 18.612], [6.06, 9.803, 22.061], [6.058, 1.83, 21.871], [9.561, 9.803, 22.06], [5.914, 6.507, 18.47], [8.781, 5.778, 16.667], [0.54, 2.502, 14.986], [2.559, 8.336, 23.451], [4.306, 7.046, 23.818], [7.052, 2.899, 12.482], [9.561, 3.086, 23.453], [0.308, 6.872, 17.75], [4.31, 5.671, 22.35], [7.812, 4.236, 23.881], [7.812, 7.044, 23.821], [4.311, 1.796, 23.828], [9.753, 7.04, 19.716], [2.56, 4.555, 22.062], [8.17, 0.202, 15.455], [4.18, 0.088, 20.257], [9.561, 4.55, 22.058], [6.06, 3.086, 23.454], [9.561, 8.335, 23.452], [6.832, 0.7, 17.608], [0.81, 7.044, 23.825], [4.312, 0.424, 22.355], [2.554, 7.082, 21.867], [5.885, 9.209, 18.791], [0.811, 1.795, 23.826], [3.1, 6.7, 16.873], [7.339, 5.204, 17.868], [9.41, 10.005, 19.706], [2.562, 1.833, 21.873], [5.927, 8.505, 16.121], [8.413, 1.964, 16.812], [2.56, 3.088, 23.455], [8.591, 8.417, 18.365], [7.786, 0.613, 20.239], [1.048, 1.223, 17.905], [6.061, 4.553, 22.063], [6.061, 7.079, 21.869], [5.946, 0.796, 19.448], [8.199, 8.535, 20.639], [0.777, 5.816, 20.122], [7.963, 5.948, 19.872], [7.811, 0.421, 22.353], [0.81, 5.673, 22.351], [1.367, 0.926, 15.791], [3.316, 7.802, 19.262], [7.81, 1.794, 23.823], [0.812, 0.423, 22.354], [10.409, 2.712, 16.952], [7.812, 5.67, 22.351], [9.563, 7.078, 21.869], [6.06, 8.336, 23.451], [2.561, 9.807, 22.064], [3.101, 3.757, 12.222], [6.149, 0.958, 10.943], [2.681, 8.913, 14.553], [7.003, 6.742, 14.117], [0.795, 0.519, 19.986], [5.018, 2.527, 19.165], [0.224, 9.477, 14.186], [0.498, 8.602, 19.918], [4.695, 7.706, 17.526], [3.507, 4.772, 18.978], [2.702, 8.644, 9.777], [9.022, 8.173, 15.799], [4.043, 0.221, 15.706], [3.861, 8.959, 12.439], [2.44, 7.054, 15.119], [0.502, 5.359, 12.552]]}, "structure_after_r2SCAN": {"cell_angstrom": [10.5, 10.5, 29.0], "elements": "Si O Si O O O O O O Si O O O O Si Si O Si O Si O O O O Si O Si Si O O Si O O Si Si Si O O O Si O Si O O O Si Si Si Si O O O O O O O O O O O Si Si O O Si O O Si O O O O Hf O O O O O O O O O O O Hf Hf Hf O Hf O O O O O Hf Hf O O Hf O Hf O O O Hf O O O O Hf Hf O O Hf O O O O Hf Hf O O Hf Hf O O Hf O O Hf O O O Hf Hf O O O Hf O Hf O Hf O O Ba O Ba O O Ba O Mg O O O Ba Ba Mg Ba", "tags": "1110101011001010111000011000011000001001101011011110011011100010000111001111212221121112122211122121222212112221222121112112111221111221122122221111111111111111", "positions_angstrom": [[5.674, 3.48, 15.63], [10.596, 0.951, 10.293], [3.498, 4.329, 13.672], [9.895, 1.526, 6.047], [6.709, 2.253, 15.402], [2.95, 8.216, 5.325], [4.872, 3.684, 14.219], [3.954, 6.67, 8.75], [9.621, 3.078, 11.38], [8.187, 3.869, 11.672], [7.539, 0.433, 5.278], [5.524, 9.154, 5.25], [8.591, 5.197, 12.44], [8.316, 4.594, 7.69], [10.123, 1.56, 11.773], [4.426, 3.384, 8.573], [8.018, 3.146, 17.912], [7.159, 4.957, 8.824], [2.005, 2.618, 10.201], [0.412, 2.685, 6.59], [1.203, 8.597, 7.236], [1.874, 0.763, 8.214], [1.94, 2.366, 6.174], [7.056, 6.603, 9.155], [6.861, 7.973, 10.122], [10.326, 4.081, 6.025], [7.068, 9.426, 5.72], [8.041, 10.284, 8.32], [0.317, 2.795, 8.219], [5.336, 8.604, 9.843], [10.225, 6.73, 16.128], [9.375, 7.399, 7.27], [2.1, 6.208, 6.819], [9.219, 7.242, 5.653], [4.06, 9.236, 5.98], [2.875, 1.327, 7.024], [3.539, 5.92, 13.533], [3.12, 4.274, 8.244], [8.546, 5.795, 5.328], [3.312, 2.44, 11.156], [2.152, 3.88, 14.494], [1.636, 7.568, 6.046], [7.674, 9.488, 9.717], [5.764, 4.244, 8.22], [7.522, 4.161, 10.181], [4.136, 3.111, 18.305], [8.265, 1.59, 6.156], [4.06, 8.243, 8.948], [1.448, 7.675, 10.241], [4.543, 2.938, 10.116], [8.932, 0.62, 12.315], [0.289, 7.352, 5.12], [3.415, 0.221, 5.981], [1.393, 7.654, 11.811], [3.706, 0.988, 11.627], [9.588, 9.929, 7.984], [6.908, 7.746, 11.671], [6.453, 4.821, 16.037], [0.776, 1.668, 12.908], [7.849, 1.303, 7.734], [10.303, 8.498, 8.034], [2.657, 5.803, 8.294], [1.628, 6.171, 9.518], [7.112, 9.356, 7.352], [8.732, 4.411, 6.147], [4.313, 8.902, 7.531], [8.168, 8.371, 5.119], [1.04, 1.746, 9.248], [0.725, 6.559, 14.857], [0.051, 8.166, 9.58], [4.19, 2.051, 7.67], [7.878, 3.098, 5.654], [2.899, 9.365, 19.552], [6.093, 0.174, 13.32], [9.303, 2.417, 14.749], [4.526, 3.051, 16.684], [1.282, 3.948, 23.648], [9.902, 0.261, 17.715], [4.784, 3.949, 23.648], [1.283, 9.198, 23.649], [10.035, 1.539, 21.639], [2.703, 2.386, 18.328], [2.818, 10.081, 17.73], [8.283, 9.197, 23.648], [7.64, 1.228, 13.849], [7.824, 9.187, 16.775], [7.054, 7.568, 19.714], [4.785, 9.197, 23.649], [2.636, 6.091, 18.431], [6.534, 9.515, 21.829], [6.532, 1.542, 21.639], [10.035, 9.514, 21.828], [6.329, 6.363, 18.274], [9.073, 5.588, 16.369], [0.818, 2.437, 14.907], [3.033, 8.047, 23.22], [4.78, 6.757, 23.586], [7.237, 2.811, 12.437], [10.034, 2.798, 23.221], [0.637, 6.624, 17.514], [4.784, 5.382, 22.118], [8.286, 3.948, 23.649], [8.286, 6.756, 23.589], [4.785, 1.508, 23.596], [10.175, 6.785, 19.514], [3.033, 4.266, 21.83], [8.429, 0.046, 15.311], [4.634, -0.145, 20.027], [10.034, 4.262, 21.826], [6.534, 2.797, 23.222], [10.034, 8.046, 23.22], [7.178, 0.575, 17.453], [1.284, 6.756, 23.593], [4.785, 0.135, 22.123], [3.028, 6.793, 21.635], [6.372, 9.059, 18.602], [1.284, 1.507, 23.595], [3.456, 6.467, 16.671], [7.711, 5.027, 17.686], [9.849, 9.742, 19.5], [3.036, 1.545, 21.641], [6.242, 8.361, 15.949], [8.749, 1.788, 16.7], [3.034, 2.799, 23.224], [8.94, 8.178, 18.185], [8.247, 0.348, 20.019], [1.402, 1.067, 17.758], [6.535, 4.265, 21.831], [6.535, 6.79, 21.637], [6.376, 0.656, 19.314], [8.684, 8.264, 20.458], [1.197, 5.55, 19.891], [8.386, 5.713, 19.636], [8.285, 0.132, 22.122], [1.283, 5.384, 22.119], [1.694, 0.856, 15.622], [3.74, 7.637, 19.008], [8.284, 1.506, 23.591], [1.285, 0.134, 22.122], [10.728, 2.57, 16.863], [8.286, 5.381, 22.12], [10.037, 6.79, 21.637], [6.534, 8.047, 23.219], [3.035, 9.518, 21.832], [3.205, 3.68, 12.189], [6.19, 0.969, 10.923], [2.95, 8.802, 14.477], [7.24, 6.595, 14.103], [1.213, 0.272, 19.782], [5.353, 2.342, 19.012], [0.484, 9.375, 14.04], [0.966, 8.337, 19.626], [5.052, 7.48, 17.325], [3.919, 4.63, 18.825], [2.718, 8.643, 9.774], [9.307, 8.029, 15.646], [4.366, 0.146, 15.615], [4.144, 8.721, 12.426], [2.685, 6.944, 15.004], [0.67, 5.264, 12.486]]}, "run_times": ["melt and quench of 2 cells with the learned potential PET-MAD, 64 runs (160 atoms): 1,938 to 5,224 s each on 4 vCPUs (AMD EPYC, Intel Xeon).", "r²SCAN relaxation, 127 runs (160 atoms): 118 to 1,087 s each on 16 vCPUs (AMD EPYC, Intel Xeon).", "HSE06 single point, 4 runs (160 atoms): 480 to 941 s each on 16 vCPUs (AMD EPYC, Intel Xeon)."]}